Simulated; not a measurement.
{"formula": "Cs3La2PaSe6", "space_group": "C2/m", "property": "magnetic ground state among collinear orders", "method": {"name": "r²SCAN+rVV10", "program": "dft", "known_error": "On compounds of Ce, Yb and the actinides in our tests, it told rightly whether a magnet has a net moment or is an antiferromagnet in 29 of 41, and gave moments to 30 of 43 that have no magnetic order. Its competing phases and elements may have used any of our builds. Put on one zero, their energies agreed within 0.13 meV per atom in nine of ten, but about one magnetic run in fifty ended in another state."}, "notes": ["The moments are spins alone, and a site's is that within a sphere whose radius is about 0.4 of its atom's shortest bond.", "The values with spin–orbit coupling rest on a further run, with no atom moved and the spins started along c. All the others leave it out.", "Few compounds of Pa have been made, so a missing competing phase is likelier than usual.", "A partly filled 5f shell has several states in r²SCAN, and a calculation can end in one that is up to 0.1 eV per atom above the lowest, with another gap and another ranking of the magnetic orders.", "The moments on protactinium are the spins alone, without the orbital moment, which opposes the spin and is usually as large or larger. The real moments on protactinium, and their order, may be quite different, or they may vanish.", "r²SCAN puts the filled 5f levels of protactinium too high and the empty ones too low, which can close a gap.", "r²SCAN+rVV10 can give a metal moments that are too large, or that the real one lacks, and can choose the wrong order."], "caution": "Some of these results are doubtful; see the notes after them.", "values": {"magnetic_order": "antiferromagnetic", "kind_of_order_is_decided_in_this_method": true, "net_moment_μB_per_formula_unit": 0.0, "site_moments_μB": {"La": [0.05, -0.05], "Pa": [1.23, -1.23]}, "with_spin_orbit": {"sizes_of_spin_moments_μB": {"Pa": 1.08}}, "without_it_on_the_same_k_points": {"sizes_of_spin_moments_μB": {"Pa": 1.24}}, "list_of_orders": [{"order": "the ground state's order (spins opposed in none of the Pa–Pa pairs at 7.59 Å and all at 8.71 Å)", "energy_meV_per_magnetic_atom": -4.7}, {"order": "parallel spins", "energy_meV_per_magnetic_atom": 0}, {"order": "spins opposed in 2/3 of the Pa–Pa pairs at 7.59 Å and none at 8.71 Å", "energy_meV_per_magnetic_atom": 0.3}, {"order": "spins opposed in 2/3 of the Pa–Pa pairs at 7.59 Å and all at 8.71 Å", "energy_meV_per_magnetic_atom": 0.3}]}, "structure": {"cell": {"a": 7.591, "b": 13.159, "c": 8.711, "beta": 106.9}, "sites": [["Cs", "2a", 0, 0, 0], ["Cs", "4g", 0, 0.3302, 0], ["La", "4h", 0, 0.1655, 0.5], ["Pa", "2d", 0, 0.5, 0.5], ["Se", "4i", 0.2432, 0, 0.6951], ["Se", "8j", 0.2248, 0.3385, 0.6926]], "relaxed_in": "r²SCAN+rVV10", "starting_structure": "a calculated one from the Alexandria database"}, "ground_state": {"method": "r²SCAN+rVV10", "program": "dft", "energy_above_hull_meV_per_atom": 15}, "notes_on_the_results": {"notes": ["By their coarse meshes of k-points, the list's energies can be several meV off.", "Spins are parallel out to 7.59 Å, and opposed in all of the Pa–Pa pairs at 8.71 Å and in all at 9.75 Å. The spins form alternating (001) layers, 8.3 Å apart. With its spins parallel, the net moment is 1.64 μB per formula unit, which counts the spin outside the spheres too.", "This is the lowest state found from seven collinear starts. The list's distances and energies, per Pa, are from rougher runs with fewer k-points, on the structure relaxed from parallel spins. With the full k-points, and relaxed only where that promised a gain, this state lies 6.7 meV per Pa below parallel spins. Relaxing this order promised next to no gain, so its structure is the one to which the parallel start relaxed. The list leaves out further states, from +8.8 up."]}}